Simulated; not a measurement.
{"formula": "BaAlF5", "space_group": "P2_1", "property": "effective masses", "method": {"name": "r²SCAN without spin–orbit coupling or phonons, as the bare bands' conductivity masses, averaged over each edge's carriers at 300 K", "program": "The DFT code and BoltzTraP2 26.3.1", "known_error": "We have no test on bands as narrow as its holes', whose masses depend strongly on the functional, and whose real carriers often hop as small polarons, while in our tests the electrons' masses of 12 semiconductors were 8% off HSE06's."}, "notes": ["A carrier's mass is the harmonic mean over directions.", "The distance to the next band is the least at one k-point, among the states within 0.1 eV of the edge.", "Values are capped at 50 mₑ. A heavier mass is only rough, and the interpolation's noise can make it far too light.", "The remaining notes are on the crystal's structure and ground state.", "A real form can lie above another if it is made at high pressure or temperature. DFT can also misrank two forms, as r²SCAN puts rutile above anatase, and hcp Co above bcc.", "The gap of a halide in r²SCAN is typically 25 to 35% too narrow, by our tests."], "structure": {"cell": {"a": 5.257, "b": 9.672, "c": 7.383, "beta": 91.17}, "sites": [["Ba", "2a", 0.0147, 0, 0.387], ["Ba", "2a", 0.4856, 0.3459, 0.1401], ["Al", "2a", 0.017, 0.6308, 0.0758], ["Al", "2a", 0.4745, 0.2356, 0.6311], ["F", "2a", 0.0128, 0.7593, 0.9019], ["F", "2a", 0.0475, 0.5141, 0.2585], ["F", "2a", 0.2, 0.2453, 0.7953], ["F", "2a", 0.2306, 0.5331, 0.9424], ["F", "2a", 0.2496, 0.0497, 0.0307], ["F", "2a", 0.2475, 0.252, 0.448], ["F", "2a", 0.2735, 0.7369, 0.5279], ["F", "2a", 0.2949, 0.7296, 0.1749], ["F", "2a", 0.4407, 0.0555, 0.6376], ["F", "2a", 0.4882, 0.4171, 0.6588]], "relaxed_in": "r²SCAN", "starting_structure": "a measured one from the Crystallography Open Database"}, "values": {"electron_mass_mₑ": 0.52, "electron_masses_by_direction_mₑ": {"along b": 0.48, "at 3° from [10−1]": 0.54, "at 23° from [101]": 0.55}, "electron_density_of_states_mass_mₑ": 0.51, "effective_density_of_conduction_states_at_300_K_per_cm3": 9.2e+18, "conduction_bottom_at": "Γ", "distance_to_the_next_conduction_band_eV": 0.8, "hole_mass_mₑ": 14, "hole_masses_by_direction_mₑ": {"at 6° from a": 6.8, "along b": 21, "at 6° from the normal to the ab plane": "over 50"}, "hole_density_of_states_mass_mₑ": 13, "effective_density_of_valence_states_at_300_K_per_cm3": 1.2e+21, "valence_top_at": "Γ", "distance_to_the_next_valence_band_eV": 0.0}, "ground_state": {"method": "r²SCAN", "program": "dft", "energy_above_hull_meV_per_atom": 9, "magnetic_order": "none"}, "notes_on_the_results": {"notes": ["Holes, whose edge lies at Γ: 6.84 mₑ at 6° from a, 21.0 along b and 51 at 6° from the normal to the ab plane, with a harmonic mean of 14.1. Their density-of-states mass, with all bands and valleys, is 12.9 mₑ. At the edge's own wavevector, the next band lies 0.04 eV lower. Among the states within 0.1 eV of the edge, that vertical distance falls to zero.", "The remaining notes are on the crystal's structure and ground state.", "The crystal lies 9 meV per atom above another structure of this formula, a measured one (COD 1000129) in space group P2_12_12_1."]}, "run_times": {"this_property": ["r²SCAN single point with band energies, 5 runs (28 atoms, 24 k-points): from 22 s (bands at 52 k-points) to 76 s (bands at 320 k-points) on 16 vCPUs (AMD EPYC), summing to 4.1 min.", "r²SCAN single point with band energies (28 atoms, 24 k-points, bands at 1 k-point): 23 s on 4 vCPUs (AMD EPYC).", "BoltzTraP2, band interpolation and Boltzmann transport (28 atoms, 15 bands, 334 irreducible k-points): 5 s on 4 vCPUs (Intel Xeon).", "Together these used 68 vCPU-minutes."]}}